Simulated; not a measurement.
{"formula": "YbRh", "space_group": "Pm-3m", "property": "surface energy and work function", "of": {"face": "(1 0 0)", "termination": "half a plane of Rh, with Yb at 1.68 Å beneath it as cut"}, "method": {"name": "r²SCAN on a slab", "program": "dft", "known_error": "In our r²SCAN tests on four faces of Fe and Ni, work functions were 0.25 to 1.0 eV too low, and Fe's mean surface energy matched measurement; other magnets' are untested."}, "notes": ["The slab was started in the crystal's magnetic order, and no other was tried at the face.", "Its f electrons can settle in other orbitals than the crystal's, which isn't checked directly. In our tests that moved a metal's surface energy by about 0.1 J/m², and made an oxide's far too high.", "The surface stress is rough: in our test on one face of a metal, it went from 0.8 to 1.9 N/m with the mesh and the thickness.", "The moments are sizes, for each element's outermost atoms, however deep those lie. Each is within a sphere whose radius is about 0.4 of its atom's shortest bond, so a change in that bond at the face changes the value by that alone.", "The cut leaves half of one plane on each side, and a face that ends in a whole plane can have very different values.", "The cut breaks 35.4 Yb–Rh (2.91 Å), 26.6 Rh–Rh (3.36 Å) and 8.9 Yb–Yb (3.36 Å) bonds per nm², for the two new faces together.", "The slab is bare and stoichiometric. A learned potential (PET-OMat) chose its cut and starting positions, from which r²SCAN relaxed it. A reconstruction may have been missed, and no other thickness was tried.", "The values leave out spin–orbit coupling.", "The remaining notes are on the crystal's structure and ground state.", "r²SCAN binds trivalent Yb too weakly, by about 0.6 eV for each Yb atom beyond its usual error, and divalent YbCl₂ by 0.4, in our tests against measurement. It also puts Yb's filled 4f levels too high, which narrows the gap of a compound of divalent Yb or closes it.", "r²SCAN can give a metal moments that are too large, or that the real one lacks, and can choose the wrong order."], "caution": "Some of these results are doubtful; see the notes after them.", "values": {"surface_energy_J_per_m2": 1.85, "work_function_eV": 3.81, "tensile_surface_stress_averaged_over_directions_N_per_m": -1.1, "outer_atoms_move_out_from_slab_middle_A": {"Rh": -0.45}, "moment_within_spheres_of_topmost_atoms_μB": {"Yb": 0.53}, "their_moment_within_spheres_in_the_crystal_μB": {"Yb": 0.55}}, "structure": {"cell": {"a": 3.361}, "sites": [["Yb", "1a", 0, 0, 0], ["Rh", "1b", 0.5, 0.5, 0.5]], "relaxed_in": "r²SCAN", "starting_structure": "a calculated one from the Materials Project", "slab": {"atoms": 20, "thickness_A": 16.8, "surface_cell": {"a": 4.75, "b": 4.75, "gamma": 90.0}}}, "ground_state": {"method": "r²SCAN", "program": "dft", "energy_above_hull_meV_per_atom": 0, "magnetic_order": "ferromagnetic"}, "notes_on_the_results": {"notes": ["Those differ slightly, which adds to the error of any difference between the runs, and can by itself fail a check.", "Another cut of this face gives 1.72 J/m²."]}, "run_times": {"this_property": ["The learned potential PET-OMat, first guess at the structure, which DFT may not use (2 atoms): 7 s on 4 vCPUs (AMD EPYC).", "The learned potential PET-OMat, screening and relaxations of candidate slabs, 3 runs (at most 96 atoms): from 22 s (1 face) to 38 s (7 faces) on 16 vCPUs (AMD EPYC), summing to 83 s.", "r²SCAN relaxation in a fixed cell, 4 runs (spin-polarised, cell with vacuum): from 33 s (14 atoms, 88 k-points, 4 steps) to 2.2 min (28 atoms, 40 k-points, 5 steps) on 16 vCPUs (AMD EPYC), summing to 4.2 min.", "r²SCAN single point, 4 runs (spin-polarised, cell with vacuum): from 50 s (14 atoms, 204 k-points) to 2.4 min (28 atoms, 84 k-points) on 16 vCPUs (AMD EPYC), summing to 4.9 min.", "r²SCAN single point, 4 runs (spin-polarised): from 29 s (4 atoms, 2,880 k-points) to 2.7 min (4 atoms, 2,856 k-points) on 4 vCPUs (AMD EPYC), summing to 5.2 min.", "r²SCAN relaxation in a fixed cell (14 atoms, 64 k-points, spin-polarised, cell with vacuum, 5 steps): 22 min on 16 vCPUs (AMD EPYC).", "r²SCAN single point (14 atoms, 144 k-points, spin-polarised, cell with vacuum): 22 min on 16 vCPUs (AMD EPYC).", "Together these used 15 vCPU-hours.", "These runs were for 5 cuts of its faces together."]}}